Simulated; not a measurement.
{"formula": "Ra2Ca2P2O", "space_group": "I4/mmm", "property": "relaxed structure and formation energy", "method": {"name": "r²SCAN+rVV10", "program": "dft", "known_error": "On compounds with a large volume per atom in our tests, it missed measured formation enthalpies by 0.06 eV per atom and volumes by 1.7% on average."}, "notes": ["A learned potential took the relaxation's first steps, and DFT finished it. No distortion of lower symmetry was looked for, except any that an order of spins or orbitals brings, so the crystal may be unstable against one.", "The values with spin–orbit coupling rest on a further run, with no atom moved. All the others leave it out.", "The hull is built from a list of measured and predicted phases of these elements, in the same method. Most of those were relaxed by a learned potential and then loosely by DFT, which in a few left the potential's cell as it was.", "The formation energy is relative to bcc Ra, fcc Ca, black P (measured enthalpies usually start from red P or else from white P, which lies higher) and O₂ molecules.", "Our list of phases has no other structure of this formula, so none was compared.", "Nearly all the compounds of Ra from which the hull is built are copies of like elements' compounds, so a missing competing phase is likelier than usual.", "Radium has no stable isotope, so this crystal is radioactive."], "caution": "Some of these results are doubtful; see the notes after them.", "values": {"formation_energy_eV_per_atom": -1.842, "energy_above_hull_meV_per_atom": 0, "cohesive_energy_eV_per_atom": 4.37, "band_gap_eV": 0.79, "gap_is_direct": true, "least_direct_gap_eV": 0.79, "density_g_per_cm3": 5.44, "volume_Å3_per_atom": 26.61, "magnetic_order": "none", "formation_energy_with_spin_orbit_eV_per_atom": -1.845, "band_gap_with_spin_orbit_eV": 0.71, "least_direct_gap_with_spin_orbit_eV": 0.71, "dimensions_of_bonding": 3, "is_polar": false, "nearest_neighbours_Å": {"Ca–O": 2.34, "Ra–O": 2.91, "Ca–P": 3.11}, "neighbours": {"Ra": "1 O at 2.91 Å and 5 P (4 at 3.41 and 1 at 3.58 Å) [RaOP₅ octahedron, angles 75 to 105°]", "Ca": "2 O at 2.34 Å (180° apart) and 4 P at 3.11 Å [CaO₂P₄ octahedron, angles 83 to 97°]", "P": "4 Ca at 3.11 Å and 5 Ra (4 at 3.41 and 1 at 3.58 Å)", "O": "4 Ca at 2.34 Å and 2 Ra at 2.91 Å"}, "shortest_distances_of_other_pairs_Å": {"Ca–Ca": 3.3, "Ra–Ca": 3.73}, "lowest_mixture_of_other_formulas": [{"formula": "Ra2CaP2", "space_group": "P2_1/c", "share_of_atoms": 0.714, "formation_energy_eV_per_atom": -1.207, "structure_is_by_analogy": true}, {"formula": "CaO", "space_group": "Fm-3m", "share_of_atoms": 0.286, "formation_energy_eV_per_atom": -3.28, "structure_is_from": "the Materials Project"}], "energy_above_that_mixture_meV_per_atom": -43}, "structure": {"cell": {"a": 4.671, "c": 17.073}, "sites": [["Ra", "4e", 0, 0, 0.1705], ["Ca", "4c", 0, 0.5, 0], ["P", "4e", 0, 0, 0.3799], ["O", "2a", 0, 0, 0]], "relaxed_in": "r²SCAN+rVV10", "before_relaxation": {"source": "a guess, made by putting other elements into another crystal's structure, with its cell estimated from like compounds, by learned potentials and a fit to DFT's volumes", "space_group": "I4/mmm", "cell": {"a": 4.709, "c": 17.425}, "sites": [["Ra", "4e", 0, 0, 0.168], ["Ca", "4c", 0, 0.5, 0], ["P", "4e", 0, 0, 0.383], ["O", "2a", 0, 0, 0]]}}, "notes_on_the_results": {"notes": ["Through its 5 P and 1 O, Ra shares faces with 4 Ca, edges with 8 Ra, and corners with 5 Ra (Ra–O/P–Ra 151 to 180°) and 12 Ca. Through its 4 P and 2 O, Ca shares faces with 4 Ra and 4 Ca, edges with 2 Ca, and corners with 12 Ra and 2 Ca (Ca–O–Ca 180°).", "The relaxed crystal is itself among the listed phases, one built by analogy with a form of Ba₂Ca₂P₂O.", "No moments survive from a start with parallel spins.", "The band gap is direct, at the zone-boundary point k = (0, 0, 1). Here k is in the reciprocal axes of the conventional cell.", "At its size, the gap in r²SCAN+rVV10 is typically 20 to 40% too narrow, by our tests, and can be under half the real one."]}, "run_times": {"relaxation_and_ground_state": ["The learned potential PET-MAD, first guess at the structure, which DFT may not use (7 atoms): 10 s on 4 vCPUs (AMD EPYC).", "r²SCAN+rVV10 single point, 3 runs (7 atoms): from 11 s (243 k-points) to 44 s (75 k-points, spin-polarised) on 4 vCPUs, summing to 73 s.", "r²SCAN+rVV10 relaxation (7 atoms, 100 k-points, 6 steps): 37 s on 4 vCPUs (AMD EPYC).", "r²SCAN+rVV10 single point with band energies, 2 runs (7 atoms, 147 k-points): 21 s (bands at 3 k-points) and 22 s (bands at 66 k-points) on 4 vCPUs (Intel Xeon).", "r²SCAN+rVV10+SOC single point with band energies (7 atoms, 64 k-points, bands at 6 k-points): 68 s on 4 vCPUs (Intel Xeon).", "Together these used 15 vCPU-minutes."]}}